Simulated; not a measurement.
{"formula": "V2Fe4Al3", "space_group": "P-3m1", "property": "orbital make-up of the electronic states", "method": {"name": "r²SCAN, with Löwdin's projections of the states", "program": "our DFT code", "known_error": "In our tests on 61 crystals, our DFT code and VASP agreed within 0.05 eV on a centre and 1 point on a share nine times in ten, but another choice of orbitals often changes a share by 10 to 60% of itself, and typically moves a centre by 0.1 eV, or by 0.3 for an early metal's d and 0.7 for a metal's p."}, "notes": ["Our DFT code projects the states on free atoms' orbitals, made orthogonal by Löwdin's method, and our own script averages over energy, so counts and shares are approximate.", "A shell's centre is the mean energy of the middle 80% of its filled states, over all its element's atoms, and its marks are the means around their 10% and 90% points. Its count includes its share of the bonds, so a formally empty shell has one too.", "Energies are from the Fermi level, and states are counted down to −12 eV, or −17 for V 3d and Al 3p. A shell may have gaps between its marks, so its centre is a mean and needn't be a level. Weight in a distant band can pull a mark far out, and the centre too.", "Densities of states are of both spins, and are converged to about 5%, except beside narrow peaks and in dips. Those at the Fermi level are averaged over about 0.1 eV, so beside a steep edge they take in its tail.", "The rest of the states lies in shells that aren't named, such as most elements' outer s, or in no orbital, as between the atoms. Most metals' empty p shells aren't projected on, so their neighbours' counts and shares take in part of that weight.", "The remaining notes are on the crystal's structure and ground state.", "r²SCAN puts the magnetic metals Cr, Fe and Co too low in energy beside many of their compounds, so one that has been made can seem unstable, most of all where that element is among its competing phases.", "r²SCAN can give a metal moments that are too large, or that the real one lacks, and can choose the wrong order."], "caution": "The crystal's structure or ground state is in some doubt; see the notes after the results.", "values": {"filled_shells": {"V 3d": {"electrons_per_atom": 3.9, "centre_eV": -2.1, "lower_mark_eV": -4.5, "upper_mark_eV": -0.7}, "Fe 3d": {"electrons_per_atom": 6.9, "centre_eV": -2.25, "lower_mark_eV": -4.1, "upper_mark_eV": -0.8}, "Al 3p": {"electrons_per_atom": 2.6, "centre_eV": -3.77, "lower_mark_eV": -7.1, "upper_mark_eV": -1.2}}, "states_at_the_fermi_level_per_eV_per_atom": 0.46, "mean_states_per_eV_per_atom_in_ranges_from_the_fermi_level": {"−1.5 to 0 eV": 0.97, "−0.3 to 0 eV": 0.44, "0 to 0.3 eV": 0.47, "0 to 1.5 eV": 0.75}, "shares_at_the_fermi_level_percent": {"Fe 3d": 50, "V 3d": 31, "Al 3p": 11, "the rest": 8}, "states_at_the_fermi_level_per_eV_per_atom_of_its_element": {"V 3d": 0.65, "Fe 3d": 0.52, "Al 3p": 0.15}}, "structure": {"cell": {"a": 4.114, "c": 7.59}, "sites": [["V", "2d", "1/3", "2/3", 0.2112], ["Fe", "2c", 0, 0, 0.339], ["Fe", "2d", "1/3", "2/3", 0.8932], ["Al", "1a", 0, 0, 0], ["Al", "2d", "1/3", "2/3", 0.5707]], "relaxed_in": "r²SCAN", "starting_structure": "a calculated one from the Alexandria database"}, "ground_state": {"method": "r²SCAN", "program": "our DFT code", "energy_above_hull_meV_per_atom": 35, "magnetic_order": "antiferromagnetic"}, "notes_on_the_results": {"notes": ["Within 1.5 eV of the Fermi level the density of states, per eV and atom and averaged over about 0.1 eV, is highest (1.52) at −1.20 eV. Within 1.5 eV of the Fermi level it is lowest (0.39) at +0.35 eV.", "The remaining notes are on the crystal's structure and ground state.", "In its magnetic order, a distortion strains the crystal by up to 1.0% and shifts atoms by up to 0.01 Å, which is averaged out in the structure that is given."]}, "run_times": {"this_property": ["Our DFT code, r²SCAN single point with density of states (18 atoms, 486 k-points, 2,890-point k-mesh for the density of states, spin-polarised): 3.8 min on 16 vCPUs (Intel Xeon)."]}}